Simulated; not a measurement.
{"formula": "Ca3Al2Ge2", "space_group": "Immm", "property": "relaxed structure and formation energy", "method": {"name": "r²SCAN", "program": "dft", "known_error": "On alloys and other crystals with few anions or none in our tests, it missed measured formation enthalpies by 0.05 eV per atom and volumes by 1.5% on average."}, "notes": ["A learned potential took the relaxation's first steps, and DFT finished it. No distortion of lower symmetry was looked for, except any that an order of spins or orbitals brings, so the crystal may be unstable against one.", "The hull is built from a list of measured and predicted phases of these elements, in the same method. Most of those were relaxed by a learned potential and then loosely by DFT, which in a few left the potential's cell as it was.", "The states at the Fermi level are averaged over about 0.1 eV.", "A label such as Ca1 counts that element's sites, in the structure's order.", "The formation energy is relative to fcc Ca, fcc Al and diamond Ge.", "Our list of phases has no other structure of this formula, so none was compared."], "values": {"formation_energy_eV_per_atom": -0.608, "energy_above_hull_meV_per_atom": 0, "cohesive_energy_eV_per_atom": 3.64, "band_gap_eV": 0.0, "states_at_fermi_level_per_eV_per_atom": 0.25, "unenhanced_sommerfeld_coefficient_mJ_per_K2_per_mol_of_atoms": 0.58, "density_g_per_cm3": 3.05, "volume_Å3_per_atom": 24.81, "magnetic_order": "none", "dimensions_of_bonding": 3, "is_polar": false, "nearest_neighbours_Å": {"Al–Ge": 2.5, "Ca–Ge": 3.12, "Ca–Al": 3.16}, "neighbours": {"Ca1": "8 Al at 3.32 Å, 4 Ge at 3.53 Å and 6 Ca (4 at 4.01 and 2 at 4.11 Å)", "Ca2": "5 Ge (1 at 3.12 and 4 at 3.16 Å), 2 Al at 3.16 Å and 8 Ca (4 at 3.88, 2 at 4.01 and 2 at 4.11 Å)", "Al": "2 Ge at 2.50 Å, 1 Al at 2.52 Å and 6 Ca (2 at 3.16 and 4 at 3.32 Å)", "Ge": "2 Al at 2.50 Å (110° apart) and 7 Ca (1 at 3.12, 4 at 3.16 and 2 at 3.53 Å)"}, "lowest_mixture_of_other_formulas": [{"formula": "Ca10Al6Ge9", "space_group": "R-3m", "share_of_atoms": 0.649, "formation_energy_eV_per_atom": -0.635, "structure_is_from": "the Materials Project"}, {"formula": "CaAl2", "space_group": "Fd-3m", "share_of_atoms": 0.195, "formation_energy_eV_per_atom": -0.363, "structure_is_from": "the Materials Project"}, {"formula": "Ca2Ge", "space_group": "Pnma", "share_of_atoms": 0.156, "formation_energy_eV_per_atom": -0.723, "structure_is_from": "the Materials Project"}], "energy_above_that_mixture_meV_per_atom": -12}, "structure": {"cell": {"a": 4.107, "b": 4.568, "c": 18.511}, "sites": [["Ca", "2a", 0, 0, 0], ["Ca", "4j", 0.5, 0, 0.1858], ["Al", "4i", 0, 0, 0.4319], ["Ge", "4j", 0.5, 0, 0.3544]], "relaxed_in": "r²SCAN", "before_relaxation": {"source": "a calculated one from the Materials Project", "space_group": "Immm", "cell": {"a": 4.108, "b": 4.572, "c": 18.514}, "sites": [["Ca", "2a", 0, 0, 0], ["Ca", "4j", 0.5, 0, 0.1859], ["Al", "4i", 0, 0, 0.4318], ["Ge", "4j", 0.5, 0, 0.3546]]}}, "notes_on_the_results": {"notes": ["The relaxed crystal is itself among the listed phases, one from the Materials Project, and the Materials Project or the COD lists a sample in its space group.", "No moments survive from a start with parallel spins.", "Its electrons could fill whole bands, but these overlap the next by at least 1.49 eV."]}, "run_times": {"relaxation_and_ground_state": ["r²SCAN single point, 4 runs (7 atoms): from 6 s (240 k-points, light settings) to 17 s (512 k-points) on 4 vCPUs, summing to 43 s.", "r²SCAN relaxation (7 atoms, 243 k-points, 4 steps): 12 s on 16 vCPUs (Intel Xeon).", "r²SCAN single point with band energies (7 atoms, 320 k-points, bands at 239 k-points): 8 s on 16 vCPUs (AMD EPYC).", "Together these used 8.2 vCPU-minutes."]}}